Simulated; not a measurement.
{"formula": "ZnS", "space_group": "F-43m", "property": "point defect", "of": {"defect": "Ge on S's site"}, "method": {"name": "HSE06 supercell at one k-point, with the atoms relaxed from where r²SCAN left them after a search in PBEsol, and corrected for its size, with r²SCAN's changes of energy in a larger supercell of 128 atoms", "program": "VASP 6.6.1, with our DFT code for the band gap and the permittivities, and pydefect 0.10.1 for the correction", "known_error": "This sort of defect wasn't checked systematically, but donors' levels deeper than 0.1 eV were 0.3 eV from measured ones on average, and anion vacancies' 0.5 eV; it binds localised holes less deeply than our study in r²SCAN, by up to 2 eV in the widest gaps; those tests had no larger supercell and no relaxation in the hybrid. This method failed a later check on impurities of many sorts, though it would have passed without the cases in Ge. It missed 11 of 52 measured levels, and we allowed at most a fifth. With each missed one put at a band edge, it was off by 17% of the gap on average, and a guess of mid-gap by 24%. That leaves out 54 more, which it hadn't settled or hadn't been run for. Of the 33 in hosts other than Ge it missed 2, and was off by 9%, against that guess's 24%."}, "notes": ["VASP then relaxed the perfect cell and eight of the defect's structures in HSE06, on the same lattice. The perfect cell's atoms hardly moved. The valence-band top is the perfect cell's highest level, moved by r²SCAN's step from its k-point to the true top, and the gap of 3.4 eV is HSE06's by our DFT code.", "The remaining notes are on the crystal's structure and ground state.", "The gap in r²SCAN is typically 20 to 30% too narrow, by our tests."], "caution": "Some of these results are doubtful; see the notes after them.", "values": {"host_band_gap_eV": 3.37, "stable_charges": null, "transition_levels": [{"charges": "+4/+1", "above_valence_band_eV": null, "below_conduction_band_eV": null}, {"charges": "+1/0", "above_valence_band_eV": 1.35, "below_conduction_band_eV": 2.02}, {"charges": "0/-1", "above_valence_band_eV": 1.99, "below_conduction_band_eV": 1.38}, {"charges": "-1/-2", "above_valence_band_eV": 2.74, "below_conduction_band_eV": 0.63}], "capture_of_a_carrier": {"charge_before": -1, "captures": "hole", "zero_phonon_line_eV": 1.99, "relaxation_energy_eV": 0.48, "mean_phonon_energy_meV": 24, "huang_rhys_factor": 20.0, "classical_barrier_to_nonradiative_capture_eV": 1.17, "emission_peak_if_radiative_eV": 1.51, "emission_width_at_300_K_eV": 0.39}}, "structure": {"cell": {"a": 5.39}, "sites": [["Zn", "4a", 0, 0, 0], ["S", "4c", 0.25, 0.25, 0.25]], "relaxed_in": "r²SCAN", "starting_structure": "a measured one from the Crystallography Open Database"}, "ground_state": {"method": "r²SCAN", "program": "our DFT code", "energy_above_hull_meV_per_atom": 0, "magnetic_order": "none"}, "notes_on_the_results": {"notes": ["Charges from +4 to −2 were calculated, in a supercell of 54 atoms whose images lie 11.4 Å apart. There, at one mean-value k-point, away from Γ, VASP relaxed 25 defect structures with PBEsol, and then, with r²SCAN, the best at each charge that the defect held. A relaxation stops, often at its first step in the second functional, once it is predicted to gain under 4 meV more in the first or 8 meV in the second, and that gain is counted. One that runs out of steps may have up to 50 meV left. The size correction (after Kumagai and Oba) uses a static permittivity of 8.5.", "The study in r²SCAN has these doubts. The closed shell at a charge of +2 came out unstable beside a stable open one, from whose structure it wasn't started. So a lower form or spin of it may have been missed, and its energy and levels aren't settled. The hybrid started only from its structures, so a level beside a charge of +2 isn't settled here either.", "With r²SCAN, VASP also relaxed the states that are stable or nearly so in a larger supercell, of 128 atoms whose images lie 15.2 Å apart, and corrected them likewise. That changed their energies by −0.08 eV at +4, −0.05 eV at +3, +0.09 eV at +2, −0.04 eV at +1, +0.11 eV at 0, +0.08 eV at −1 and −0.11 eV at −2. HSE06 wasn't run in that cell, and its energies at those charges are given the same changes. A still larger cell might move a level by up to as much again, either way.", "As the Fermi level rises through the gap, the defect's charge seems to go from +4 to +1, then 0, then −1, then −2. (+4/+1) isn't settled, and came out 0.56 eV above the valence-band top and 2.81 eV below the conduction-band bottom. It takes more than one electron at once (negative U), and there the charge +3 lies 0.04 eV higher and +2 lies 0.17 eV higher. (+1/0) lies 1.35 eV above the valence-band top and 2.02 eV below the conduction-band bottom. (0/−1) lies 1.99 eV above the valence-band top and 1.38 eV below the conduction-band bottom. (−1/−2) lies 2.74 eV above the valence-band top and 0.63 eV below the conduction-band bottom.", "Counting from the valence-band top, the study from r²SCAN's energies, in the same gap, has (+4/+1) at 0.45 eV; (+1/0) at 1.26 eV; (0/−1) unsettled at 1.91 eV; (−1/−2) at 2.71 eV. That study's energy at a charge of −1 isn't plain r²SCAN's, whose self-interaction tends to spread a carrier. The trapped hole's energy is taken from its orbital, as calculated in the same structure without that carrier. Not all of that study's levels are settled.", "At a charge of −2, it has 4 Zn at 2.29 Å, where S had 4 Zn at 2.33 Å. At a charge of −1, with one unpaired electron and 44% of the atoms' spin on one Ge, it has 4 Zn at 2.31 to 2.41 Å, where S had 4 Zn at 2.33 Å. At a charge of 0, with two unpaired electrons and 47% of the atoms' spin on one Ge, it has 4 Zn at 2.38 to 2.54 Å, where S had 4 Zn at 2.33 Å. At a charge of +1, with three unpaired electrons and 52% of the atoms' spin on one Ge, it has 4 Zn at 2.59 Å, where S had 4 Zn at 2.33 Å. At a charge of +4, it has 3 S at 2.42 Å, where S had 4 Zn at 2.33 Å (of which 4 Zn are now 2.96 to 4.68 Å away), and lies 1.9 Å off the site.", "At a charge of +2 it can rearrange, but the best such structure that was found misses being stable by 0.17 eV where it comes nearest: it has 3 Zn at 2.45 to 2.69 Å and 2 S at 2.55 to 2.59 Å, where S had 4 Zn at 2.33 Å (of which 1 Zn is now 4.04 Å away), and lies 1.2 Å off the site.", "The defect's own relaxation in HSE06 gained 0.01 eV at +4, 0.01 eV at +3, 0.03 eV at +2, 0.02 eV at +1, 0.01 eV at 0, 0.00 eV at −1 and 0.01 eV at −2. With self-interaction taken out, the study in r²SCAN traps a hole 2.71 eV from the valence-band top, at a charge of −1. Methods can differ by half an eV or more on such a carrier, even on one structure.", "At a charge of −1 the defect can capture a hole from the valence-band top, which frees 1.99 eV. The atoms then move, by 3.9 amu^½ Å in mass-weighted distance, and give 0.48 eV to phonons, so the emission peaks at 1.51 eV. Of that relaxation, 0.13 eV is the correction for the cell's size, mostly for the ions' polarisation beyond it. The motion and its forces are only those within the cell. By the forces that set off that motion, the phonons' mean energy is 24 meV, and so the Huang–Rhys factor is 20. That makes the band 0.26 eV wide at half its height in the cold, and 0.39 eV at 300 K. The two states' parabolas cross 1.2 eV up, which is the classical barrier to capture without light. Any error in HSE06's gap passes into these energies. Stiff modes rule the phonons' mean energy, so the Huang–Rhys factor is a lower bound. In our one test, HSE06 put the emission of C in GaN 0.6 eV too low.", "No charge more positive than +4 was calculated, though it may reach one, so a level may be missing. Each charge's spin was chosen at a k-point that splits degenerate levels, and in PBEsol unless another came close there, so a higher one may be the true one. Only the nearest neighbours are listed, so longer bonds may be left out.", "In r²SCAN another spin lay about as low at a charge of +1. The hybrid wasn't run with that spin, so such a charge may be more stable than it seems here.", "HSE06 often makes so wide a gap too narrow, by a few tenths of an eV or, in the widest, by over 2 eV, so levels may lie further from one edge or both than is given, and one just inside the true gap may be missed.", "This defect has no settled list of stable charges in r²SCAN, HSE06 or DD-RSH-CAM, so the functionals aren't compared on those, or on whether it has donor or acceptor levels. Of the levels that can be compared, (+1/0) differs most: r²SCAN, HSE06 and DD-RSH-CAM put it 37%, 40% and 45% of the way up their gaps, and differ by 8% of the gap. Levels that aren't settled in r²SCAN, HSE06 or DD-RSH-CAM are left out of this comparison, and the functionals may differ more on those. These results aren't independent: each hybrid starts from r²SCAN's structures and spins and tries no other charge, and r²SCAN takes HSE06's band edges.", "Across a series of dopants on S's site in this crystal, r²SCAN, HSE06 and DD-RSH-CAM mostly agree on the trend of the levels that all three give as values. Among 5 dopants, 12 pairs of those levels have the same charges and lie at least 5% of the gap apart in some functional, and all three put 11 of these pairs in the same order. That leaves out any level that one of them doesn't settle, on which they may agree less."]}, "run_times": {"this_property": ["Our DFT code, r²SCAN single point (2 atoms, 6×6×6 k-mesh): 4 s on 4 vCPUs (AMD EPYC).", "Our DFT code, HSE06 single point (2 atoms, 6×6×6 k-mesh): 4 s on 16 vCPUs (AMD EPYC).", "Our DFT code, r²SCAN single point with band energies (2 atoms, 432 k-points, bands at 4 k-points): 3 s on 4 vCPUs (AMD EPYC).", "Our DFT code, r²SCAN DFPT Γ-point phonons, permittivity and Born charges with their ground state (2 atoms, 7×7×7 k-mesh, further k-points of its own for the field's response): 7 s on 4 vCPUs (AMD EPYC).", "pydefect, finite-size charge corrections, 50 runs: 1 to 4 s each on 4 vCPUs (AMD EPYC), summing to 1.9 min.", "Its runs, timed or not, include those on the perfect crystal, and the semilocal search for the defect's structures."]}}